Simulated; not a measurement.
{"subject": "Segregation of Zr to the coincidence interface of Rh(111) with β-Si3N4(0001)", "series": ["Guests at the coincidence interface of Rh(111) with β-Si3N4(0001), in which the guest changes", "Zr at the interfaces of Rh (fcc), in which the other material or the faces that meet changes"], "method": "Plane-wave PAW r²SCAN, at a cutoff of 510 eV, with no spin–orbit coupling, zero-point energy or entropy. The periodic cell has 293 sites and one guest for every 1.56 nm² of the interface, 13.4 Å from its images. Its size is fixed, and its second interface, whose atoms are held, is 10.7 Å away across the Rh. The learned potential PET-MAD proposed forms at the interface from 33 starts. r²SCAN relaxed 7 of those forms, mostly the likeliest to be lowest. The perfect crystal, in a cell of 108 sites, was searched likewise. The starts had the guest both on sites and in holes, and an atom that it replaces goes to the perfect crystal. A guest beside a vacancy wasn't tried, and a large one may lie lower there. Nor was it tried on the sites of the Si3N4 or inside that, where it may lie lower. Relaxations ran to 0.015 eV/Å, looser than the program's default, on 2 k-points with a Gaussian smearing of 0.25 eV. Each energy is a single point on 19 k-points, at a smearing of 0.15 eV, with a search for lower electronic states, extrapolated to no smearing. In those the program solves a few k-points and interpolates to the rest, which isn't its default, and the search's trials take a coarser mesh. The other cells' meshes are about as dense. The other methods are such single points on r²SCAN's lowest structures, scaled to their own volume of Rh: PBEsol (480 eV, lengths × 0.9943) and RPBE (480 eV, lengths × 1.0142). Neighbours are an element's atoms up to 1.25 times as far as its nearest. A segregation energy is a form's energy less that of the guest's lowest form in the perfect crystal, so a negative one means that the interface binds it. Whether the guest would dissolve or precipitate isn't tested.", "known_errors": "In our tests on 6 cases at interfaces, twice the area moved the lowest segregation energy by 0.04 eV on average (8% of the mean size, and at most 0.11 eV), and the change in the work of separation by 0.07 eV on average (8% of the mean size, and at most 0.18 eV). Harder searches on other potentials found a form over 0.05 eV lower, in the bulk or at the interface, in none of 20 random cases, and on the faces in 4 of 20. None of those tests had a compound wire or SiO2. ", "lab_check": "Too few measurements could be compared to pass or fail our segregation energies at interfaces. Against the only one, a loosely measured enthalpy at Al's interface with Al₂O₃, r²SCAN bound the guest too weakly, by 57% of the measured size.", "clean_interface": {"method": "r²SCAN", "surface_cells_of_wire_and_partner": [25, 3], "angle_between_their_shortest_lattice_vectors_deg": 30.0, "wire_strain_percent": 0, "partner_principal_strains_percent": [2.0, 2.0], "wire_thickness_A": 10.7, "partner_thickness_A": 12.0, "wire_atoms_in_a_full_layer": 25, "wire_atoms_added_at_the_interface": 0, "wires_outer_layers": [{"atoms": 25, "spacing_from_the_partners_first_layer_A": 1.95}], "pairs_across_the_interface": {"Rh-N": {"shortest_A": 2.08, "within_2.56_A": {"pairs_per_nm2": 11.5, "mean_A": 2.2}}, "Rh-Si": {"shortest_A": 2.26, "within_3.04_A": {"pairs_per_nm2": 19.2, "mean_A": 2.67}}}, "work_of_separation_J_m2": 2.5, "work_of_parting_one_layer_within_the_wire_J_m2": 3.88, "found_by": "learned potentials' searches over translations and the number of the wire's atoms, with the lowest forms relaxed in r²SCAN. The orientation and termination were chosen, and the interface was kept sharp."}, "in_the_perfect_crystal": [{"form": "in place of Rh", "r²SCAN": {"site_without_the_guest": {"neighbours": "12 Rh at a mean 2.69 Å", "Voronoi_volume_A3": 13.7}, "guest_to_neighbours_A": {"Rh": [2.72, 2.72, 2.72, 2.72, 2.72, 2.72, 2.72, 2.72, 2.72, 2.72, 2.72, 2.72]}, "guest_Voronoi_volume_A3": 14.2, "largest_move_of_the_host_A": 0.04, "guest_Bader_charge_e": 1.73}}], "at_the_interface": [{"form": "in place of Rh, 0.2 Å from the plane (the roomiest site)", "such_places_per_nm2": 1.92, "r²SCAN": {"site_without_the_guest": {"neighbours": "9 Rh at a mean 2.67 Å, 2 Si at a mean 3.23 Å and 5 N at a mean 3.43 Å", "Voronoi_volume_A3": 15.2}, "guest_off_that_site_A": 0.95, "guest_to_neighbours_A": {"N": [2.32, 2.42, 2.56], "Rh": [2.61, 2.63, 2.82, 2.85, 3.09, 3.13, 3.22], "Si": [2.85, 2.96, 3.15]}, "guest_Voronoi_volume_A3": 15.2, "largest_move_of_the_host_A": 0.23, "guest_Bader_charge_e": 1.94, "segregation_energy_eV": -1.19}}, {"form": "interstitial, 1.3 Å from the plane, towards the Si3N4", "such_places_per_nm2": 1.92, "r²SCAN": {"nearest_site_of_the_clean_cell_A": 2.36, "guest_to_neighbours_A": {"N": [2.22, 2.29, 2.35, 2.56, 2.6, 2.72], "Rh": [2.57, 2.75], "Si": [2.75, 2.79, 2.96, 3.01, 3.04, 3.05]}, "guest_Voronoi_volume_A3": 13.8, "largest_move_of_the_host_A": 0.31, "guest_Bader_charge_e": 2.03, "segregation_energy_eV": -1.14}}, {"form": "in place of Rh, 0.9 Å from the plane", "such_places_per_nm2": 1.92, "r²SCAN": {"site_without_the_guest": {"neighbours": "1 N at a mean 2.08 Å and 9 Rh at a mean 2.71 Å", "Voronoi_volume_A3": 14.3}, "guest_to_neighbours_A": {"N": [2.1], "Rh": [2.68, 2.69, 2.71, 2.72, 2.75, 2.9, 2.91, 2.94, 2.95]}, "guest_Voronoi_volume_A3": 15.4, "largest_move_of_the_host_A": 0.17, "guest_Bader_charge_e": 1.89, "segregation_energy_eV": -1.05}}, {"form": "in place of Rh, 0.3 Å from the plane", "such_places_per_nm2": 0.64, "r²SCAN": {"site_without_the_guest": {"neighbours": "9 Rh at a mean 2.64 Å and 4 N at a mean 3.22 Å", "Voronoi_volume_A3": 15.1}, "guest_off_that_site_A": 0.74, "guest_to_neighbours_A": {"N": [2.43, 2.77, 2.77, 2.77], "Rh": [2.62, 2.62, 2.62, 2.83, 2.83, 2.83, 3.23, 3.24, 3.24], "Si": [3.2, 3.2, 3.2, 3.9, 3.9, 3.91]}, "guest_Voronoi_volume_A3": 15.4, "largest_move_of_the_host_A": 0.11, "guest_Bader_charge_e": 1.9, "segregation_energy_eV": -0.79}}, {"form": "in place of Rh, 0.8 Å from the plane", "such_places_per_nm2": 1.92, "r²SCAN": {"site_without_the_guest": {"neighbours": "1 N at a mean 2.11 Å and 9 Rh at a mean 2.72 Å", "Voronoi_volume_A3": 14.3}, "guest_to_neighbours_A": {"N": [2.13], "Rh": [2.66, 2.69, 2.71, 2.72, 2.75, 2.82, 2.83, 2.83, 2.88]}, "guest_Voronoi_volume_A3": 14.9, "largest_move_of_the_host_A": 0.18, "guest_Bader_charge_e": 1.87, "segregation_energy_eV": -0.77}}, {"form": "in place of Rh, 0.9 Å from the plane", "such_places_per_nm2": 1.92, "r²SCAN": {"site_without_the_guest": {"neighbours": "1 N at a mean 2.47 Å, 1 Si at a mean 2.49 Å and 9 Rh at a mean 2.71 Å", "Voronoi_volume_A3": 15.0}, "guest_off_that_site_A": 0.4, "guest_to_neighbours_A": {"N": [2.34, 2.56], "Rh": [2.59, 2.68, 2.7, 2.74, 2.83, 2.96, 3.0, 3.05, 3.06], "Si": [2.74]}, "guest_Voronoi_volume_A3": 15.4, "largest_move_of_the_host_A": 0.55, "guest_Bader_charge_e": 1.87, "segregation_energy_eV": -0.67}}, {"form": "in place of Rh, 1.0 Å from the plane (the tightest site)", "such_places_per_nm2": 1.92, "r²SCAN": {"site_without_the_guest": {"neighbours": "1 N at a mean 2.08 Å, 1 Si at a mean 2.40 Å and 9 Rh at a mean 2.69 Å", "Voronoi_volume_A3": 12.8}, "guest_to_neighbours_A": {"N": [2.07], "Rh": [2.62, 2.63, 2.64, 2.69, 2.77, 2.81, 2.81, 2.82, 2.91], "Si": [2.64]}, "guest_Voronoi_volume_A3": 13.7, "largest_move_of_the_host_A": 0.21, "guest_Bader_charge_e": 1.82, "segregation_energy_eV": -0.15}}], "lowest_form": {"segregation_energy_eV": {"r²SCAN": -1.19, "PBEsol": -1.3, "RPBE": -0.97}, "agreement": "The methods agree on the sign. In r²SCAN, PBEsol and RPBE the interface binds the guest. They span 0.33 eV, or 25% of the largest."}, "cohesion": {"method": "The cell is parted between its two materials by 13 Å of vacuum, with a dipole correction, and relaxed. The change in the work of separation is the guest's energy on the faces less that in its lowest form at the interface (Rice and Wang's measure), so a positive one strengthens it and a negative one embrittles it. This is ideal brittle parting, with no plasticity, and it matters only as far as the guest gathers there. r²SCAN relaxed 5 of the potential's forms on the faces. The two materials stay joined at the cell's second interface.", "lab_check": "This sort missed its lab check, of the sign of a guest's effect on adhesion. With the guest in the lowest form that counted on either face, r²SCAN (in some cases r²SCAN+rVV10) had the right sign in 12 of 13 cases where it lowers a measured adhesion, and in 6 of 11 where it raises one (3 of 11 before we found values on oxides' faces unsound, and stopped counting them). With the guest kept on the wire's face those were 9 of 13 and 9 of 11. Most of the measurements are loose, and a bare face can be far more reactive than a real one.", "doubts": ["Some of these results are doubtful; see the notes after them."], "with_the_guest_on_the_face_of_the_wire": {"form": "in place of Rh, 2.1 Å beneath the outermost plane of the face of Rh", "r²SCAN": {"site_without_the_guest": {"neighbours": "12 Rh at a mean 2.68 Å", "Voronoi_volume_A3": 13.5}, "guest_to_neighbours_A": {"Rh": [2.67, 2.67, 2.67, 2.71, 2.71, 2.71, 2.71, 2.71, 2.72, 2.77, 2.77, 2.77]}, "guest_Voronoi_volume_A3": 14.2, "largest_move_of_the_host_A": 0.09, "guest_Bader_charge_e": 1.75, "change_in_work_function_eV": -0.02, "segregation_energy_eV": -0.49}, "change_in_work_of_separation_eV_per_guest": {"r²SCAN": 0.7, "PBEsol": 0.86, "RPBE": 0.54}, "at_this_coverage": {"r²SCAN": {"J_m2": 0.07, "percent_of_the_clean_work": 2.9}}, "agreement": "The methods agree on the sign. In r²SCAN, PBEsol and RPBE it raises the work of separation of the interface. They span 0.32 eV, or 37% of the largest."}, "with_the_guest_on_the_face_of_the_other_material": {"form": "added, 0.3 Å beyond the outermost plane of the face of Si3N4", "r²SCAN": {"guest_to_neighbours_A": {"N": [2.11, 2.13, 2.25], "Si": [2.62, 2.89, 2.98, 3.14]}, "largest_move_of_the_host_A": 1.26, "guest_Bader_charge_e": 2.18, "change_in_work_function_eV": -0.42, "segregation_energy_eV": 0.02}, "change_in_work_of_separation_eV_per_guest": {"r²SCAN": 1.22, "PBEsol": 1.03, "RPBE": 1.11}, "at_this_coverage": {"r²SCAN": {"J_m2": 0.13, "percent_of_the_clean_work": 5.0}}, "agreement": "The methods agree on the sign. In r²SCAN, PBEsol and RPBE it raises the work of this parting, which isn't the easiest. They span 0.19 eV, or 16% of the largest."}, "notes_on_the_results": {"doubts": ["In r²SCAN, on the faces, the cell without the guest is magnetic, which may be an artefact.", "So its faces are metastable, and the value of a guest that disturbs them is unsure by up to about 0.7 eV.", "The bare Si3N4 is rough and soft. "]}}, "structure": {"about": "The lowest form at the interface, relaxed in r²SCAN, in Å, from the guest outwards. The interface is normal to z.", "cell": [[13.437, 0.0, 0.0], [-6.718, 11.637, 0.0], [0.0, 0.0, 22.73]], "atoms": "Zr 0.00 0.00 0.00; N -1.12 1.66 1.17; N 0.81 -1.97 1.15; N 0.97 0.47 2.33; Rh 1.10 2.19 -0.90; Rh 2.45 -0.32 -0.91; Rh -1.54 2.20 -0.86; Si 0.30 -1.18 2.57; Rh 0.95 -2.52 -0.92; Si -2.48 -1.13 1.16; Rh -1.67 -2.47 -0.83; N -1.44 -1.03 2.57; Rh -3.00 -0.11 -0.88; Si -0.08 1.91 2.51; Rh 1.04 0.54 -3.01; Rh -1.62 0.57 -3.02; Rh -0.34 -1.75 -3.04; Si -2.84 2.01 1.14; N -3.49 0.34 1.20; Si 2.76 0.75 2.46; N 3.28 1.74 1.19; Si 1.52 -3.57 1.12; Rh -0.27 2.90 -3.02; Rh 2.35 -1.80 -3.08; N 0.91 3.34 2.56; Rh 3.74 1.95 -0.85; N 3.48 -0.84 2.56; N -3.56 -2.42 1.16; Si 4.01 -1.62 1.11; N -1.02 1.92 3.98; Si 1.37 4.18 1.11; N 0.79 -1.97 4.01; Rh -0.25 4.49 -0.70; Rh -3.00 -1.76 -3.02; Rh 3.62 -2.70 -0.92; N 3.30 -3.27 1.17; Si -2.46 -0.93 4.00; Rh 2.44 2.85 -3.07; Rh 3.76 0.51 -3.05; Rh -0.39 -4.88 -0.67; Rh -4.36 2.22 -0.71; N -3.25 2.98 2.53; Rh -2.99 2.87 -2.93; Rh -4.34 -2.55 -0.74; Rh 5.11 -0.31 -0.74; Rh 1.03 -4.13 -2.96; Rh 2.58 4.42 -0.91; N 0.99 -4.42 2.55; Si -2.76 2.12 3.98; N -3.47 0.51 3.96; N 3.22 1.55 3.96; Rh -4.34 0.56 -3.09; Rh -1.62 -4.09 -3.07; Si -5.27 0.25 1.12; Rh -0.30 1.32 -5.23; Si 4.30 3.10 1.16; Rh 1.02 -1.01 -5.24; Rh -2.97 4.50 -0.69; N 1.00 0.51 5.37; Rh 2.27 -5.01 -0.72; Si 0.29 -1.10 5.43; Rh -1.66 -1.01 -5.21; Si 1.50 -3.58 3.99; N 3.13 4.47 1.19; N -1.46 -0.93 5.43; Si -0.03 1.93 5.41; Rh -3.00 -4.81 -1.00; Si -4.04 -3.23 2.56; N -3.50 -2.34 3.99; Rh -5.71 -0.30 -1.02; Si 3.95 -1.75 3.98; N 0.66 5.76 1.06; Rh 2.39 1.30 -5.26; Si 1.47 4.20 3.98; Si 2.75 0.70 5.40; N 5.72 -1.85 1.09; N 3.24 -3.36 3.96; Rh 1.08 5.21 -3.02; Rh -2.97 1.32 -5.22; Rh 5.07 -1.83 -3.03; Rh -1.64 5.16 -3.06; Rh -0.30 -3.34 -5.24; N -5.87 1.88 1.09; N -5.74 -0.55 2.59; Si -2.82 -5.55 1.12; N -3.29 -4.78 2.60; Rh 3.72 -4.16 -3.11; Rh 1.04 3.65 -5.21; N 0.99 3.36 5.43; Rh 3.73 -1.03 -5.22; N 3.48 -0.90 5.43; Si 4.32 -4.75 1.10; Si -3.97 4.59 2.46; Si 4.28 2.96 3.98; Rh -1.65 3.62 -5.22; Si -5.23 0.33 3.99; N -3.47 5.52 1.07; Rh 2.36 -3.33 -5.22; N 3.23 4.38 3.96; Rh -4.33 -1.02 -5.23; Rh -2.98 -3.35 -5.23; Rh 6.39 -2.60 -0.73; N -3.24 2.98 5.41; Rh -5.69 2.86 -3.04; N 0.75 5.79 3.95; N 1.00 -4.41 5.43; N -1.01 -5.82 3.95; Rh 6.40 0.54 -3.07; Rh 5.12 -4.89 -1.01; N 0.77 -1.95 6.86; N -1.01 1.95 6.85; N 5.70 -1.93 3.97; Rh -5.68 4.41 -0.91; Rh -6.97 2.01 -0.70; Si -2.44 -0.90 6.89; Rh 3.73 3.62 -5.22; N -5.94 1.93 3.95; Rh 5.06 1.31 -5.23; Si 6.68 -1.95 2.52; Rh -0.32 -0.25 -7.39; Si -6.40 2.79 2.48; Rh -4.33 5.18 -3.05; Si -3.97 -3.19 5.43; Si -2.77 -5.65 4.00; N -3.47 5.41 3.94; N 5.25 -4.78 2.57; Si 4.26 -4.79 3.99; N -5.70 4.39 2.39; Rh -4.33 3.62 -5.19; Si -2.76 2.12 6.86; N -3.47 0.51 6.89; N 3.26 1.54 6.84; Rh 1.05 -5.66 -5.20; Rh 1.03 2.09 -7.40; Rh 2.38 -0.25 -7.40; Rh -5.69 1.32 -5.25; Si 1.51 -3.56 6.87; Rh -1.63 -5.66 -5.25; N -5.73 -0.51 5.44; N -3.24 -4.79 5.44; Rh -1.64 2.06 -7.51; Rh -2.98 -0.24 -7.40; Rh 1.04 -2.55 -7.51; Rh -1.66 -2.58 -7.40; Rh 5.07 -3.34 -5.24; N -3.46 -2.33 6.86; Si -3.97 4.58 5.39; Si 3.96 -1.76 6.88; Si 1.50 4.20 6.88; Rh 6.46 -4.10 -3.07; N 3.25 -3.36 6.89; Rh 6.42 -1.01 -5.23; Si 0.30 -1.09 8.29; N 1.02 0.52 8.30; N -1.45 -0.90 8.32; Si -0.02 1.94 8.29; Rh 7.77 -1.84 -3.07; Rh 3.72 -5.70 -5.25; Rh -0.32 4.42 -7.39; Si 4.29 2.97 6.86; Rh 3.69 2.08 -7.51; Si -5.22 0.32 6.89; Rh 3.70 -2.56 -7.41; N 7.67 -3.40 2.50; Si 2.77 0.70 8.29; Rh -4.29 2.08 -7.37; N 3.25 4.39 6.89; Si 6.68 -1.95 5.41; Si -6.42 2.78 5.39; Rh -0.33 -4.88 -7.43; Si 6.96 -4.98 2.50; Rh 2.37 4.39 -7.40; N 5.25 -4.80 5.43; Rh 5.08 -0.24 -7.40; Rh -4.31 -2.59 -7.45; N -5.71 4.39 5.38; N 0.77 5.80 6.85; N -1.01 -5.80 6.85; N 1.02 3.36 8.33; N -8.13 3.02 2.57; N 3.47 -0.91 8.33; N 5.71 -1.93 6.86; Rh 2.35 -4.86 -7.38; Rh -2.97 4.41 -7.44; Rh 7.80 -4.89 -0.75; Si -6.76 5.79 2.47; Rh -7.02 5.21 -3.04; N -5.95 1.92 6.84; Rh -8.34 2.86 -2.93; Rh -8.21 4.36 -0.68; Si -2.76 -5.63 6.89; Rh -5.68 -0.23 -7.41; Rh -2.99 -4.92 -7.41; N -3.45 5.42 6.84; N -3.23 2.98 8.29; Si 4.29 -4.78 6.88; N 1.01 -4.39 8.30; Rh -7.04 3.64 -5.19; Rh 1.02 0.52 -9.52; Si -3.96 -3.16 8.31; Rh -0.32 -1.90 -9.58; N -7.81 5.79 1.08; N 0.82 -1.96 9.70; N -1.02 1.94 9.70; Rh -1.65 0.50 -9.80; Rh 7.76 -3.35 -5.31; N 7.72 -3.37 5.42; Rh -0.41 2.90 -9.58; Rh 6.40 -5.68 -5.23; Si -0.02 -5.82 8.28; N -5.73 -0.52 8.34; Si -2.42 -0.86 9.80; N -3.23 -4.76 8.34; Rh 6.40 -2.54 -7.45; Si 7.01 -4.98 5.40; Rh 5.05 -4.91 -7.40; Rh 2.38 -1.78 -9.80; N -8.18 2.95 5.42; Si -3.95 4.59 8.28; Rh -5.69 4.40 -7.33; Rh 3.79 0.57 -9.58; Rh -2.99 -1.85 -9.71; N 3.27 1.59 9.70; Si -2.77 2.12 9.76; Si -6.75 5.80 5.40; Rh 9.07 -4.09 -3.06; Rh -7.04 2.06 -7.43; Rh 2.34 2.85 -9.80; Rh -4.29 0.55 -9.54; N -3.49 0.52 9.87; Si 1.53 -3.56 9.76; Rh -3.01 2.83 -9.66; N -3.46 -2.24 9.70; Rh 1.04 -4.12 -9.66; Si 3.93 -1.77 9.80; Si 1.55 4.19 9.80; Si 6.69 -1.95 8.30; Si -6.42 2.79 8.28; Rh -1.73 -4.23 -9.83; N 3.28 -3.38 9.87; N 5.28 -4.80 8.33; N -5.70 4.40 8.29; Rh 3.65 -4.09 -9.54; Rh 0.97 5.18 -9.71; Si 4.30 3.01 9.76; Rh 5.08 -1.76 -9.71; Si -5.24 0.32 9.82; N 1.02 0.52 11.09; Rh -5.58 -1.71 -9.55; Si 0.36 -1.12 11.13; Rh 5.04 2.87 -9.66; Rh -1.72 5.28 -9.83; Si -0.07 1.92 11.13; N 3.27 4.43 9.87; N 0.87 5.79 9.70; N -1.39 -0.81 11.22; N 5.66 -1.98 9.70; Rh -5.67 2.84 -9.48; Rh -9.66 5.21 -3.10; Rh 3.70 5.11 -9.54; Si 2.77 0.77 11.13; N -5.89 1.92 9.69; Si -2.75 -5.59 9.82; N -3.45 5.47 9.69; Rh -4.36 5.21 -9.48; N 1.07 3.27 11.22; Si 4.33 -4.79 9.82; N 3.38 -0.90 11.22; Rh 7.72 -4.92 -7.45; N 7.73 -3.36 8.32; Rh 9.09 -5.67 -5.24; N -3.24 3.06 11.08; Si 7.03 -4.98 8.29; N 0.96 -4.43 11.08; Rh -8.40 4.37 -7.38; N -8.17 2.97 8.29; Rh -6.93 0.52 -9.83; Rh 6.26 -4.08 -9.55; Si -3.90 -3.03 11.17; N -3.08 -4.58 11.22; Si -0.03 -5.80 11.10; Si -3.93 4.60 11.10; N -5.95 -0.48 11.22; Rh -7.06 5.16 -9.48; Si 6.56 -1.96 11.17; Si -6.41 2.77 11.10; N -5.70 4.40 11.00; N 5.37 -5.01 11.22; N -7.75 5.82 9.69; Rh 9.11 -4.28 -9.55; N 7.74 -3.36 11.08; N -8.09 2.95 11.08; Si 7.12 -5.08 11.17"}, "run_times": ["relaxations with the learned potential PET-MAD, which propose the guest's sites, 3 runs (108 to 293 atoms): 189 to 484 s each on 16 vCPUs (Intel Xeon).", "r²SCAN relaxation, 3 runs (108 to 109 atoms): 135 to 516 s each on 8 vCPUs (AMD EPYC).", "r²SCAN single point, with a search for lower electronic states, in the DFT code, 3 runs (108 to 293 atoms): 35 to 326 s each on one H200.", "r²SCAN single point, with a search for lower electronic states, in the DFT code (108 atoms): 1,049 s on 16 vCPUs (Intel Xeon).", "PBEsol stresses of the perfect crystal, for its lattice, in the DFT code (1 atoms): 6 s on 16 vCPUs (AMD EPYC).", "PBEsol single point, with a search for lower electronic states, in the DFT code (108 atoms): 156 s on 16 vCPUs (AMD EPYC).", "PBEsol single point, with a search for lower electronic states, in the DFT code, 4 runs (108 to 294 atoms): 25 to 83 s each on one H100.", "RPBE stresses of the perfect crystal, for its lattice, in the DFT code (1 atoms): 5 s on 16 vCPUs (AMD EPYC).", "RPBE single point, with a search for lower electronic states, in the DFT code (108 atoms): 196 s on 16 vCPUs (AMD EPYC).", "RPBE single point, with a search for lower electronic states, in the DFT code, 3 runs (108 to 293 atoms): 24 to 97 s each on one H200.", "r²SCAN relaxation, 14 runs (293 to 294 atoms): 298 to 1,044 s each on 16 vCPUs (AMD EPYC, AMD EPYC 9755, Intel Xeon, Intel Xeon 6975P-C).", "r²SCAN single point, with a search for lower electronic states, in the DFT code, 7 runs (293 to 294 atoms): 1,586 to 4,570 s each on 32 vCPUs (AMD EPYC, Intel Xeon).", "PBEsol single point, with a search for lower electronic states, in the DFT code (293 atoms): 638 s on 32 vCPUs (AMD EPYC).", "PBEsol single point, with a search for lower electronic states, in the DFT code, 2 runs (293 atoms): 42 to 79 s each on one H200.", "RPBE single point, with a search for lower electronic states, in the DFT code (293 atoms): 864 s on 32 vCPUs (Intel Xeon).", "r²SCAN relaxation (294 atoms): 459 s on 32 vCPUs (Intel Xeon).", "r²SCAN relaxation, 4 runs (293 to 294 atoms): 18 to 60 s each on one H100.", "r²SCAN single point, with a search for lower electronic states, in the DFT code, 3 runs (293 to 294 atoms): 285 to 324 s each on one H100.", "RPBE single point, with a search for lower electronic states, in the DFT code, 3 runs (293 to 294 atoms): 88 to 96 s each on one H100."]}